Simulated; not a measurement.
{"formula": "BN", "space_group": "F-43m", "property": "a dopant's or impurity's charge states, levels and formation energy", "of": {"defect": "interstitial As"}, "series": ["Guests between the atoms in BN (F-43m)", "As between the atoms in different crystals"], "results": {"r²SCAN": {"method": {"name": "r²SCAN supercell at one k-point, searched from several starting structures in PBEsol, with more supplied afterwards, corrected for its size, and set against HSE06's band edges, with the energies of the states that are stable or nearly so from a larger supercell of 280 atoms", "program": "VASP 6.6.1 for the supercells and the alignment of the band edges, and our DFT code for the host's permittivities, gap in HSE06 and competing phases, with our own scripts for the search, the relaxations and the size correction", "known_error": "As it's run here, against 10 measured levels of interstitials (all in Si or Ge), this method was 0.08 eV off on average, or 7% of the gap (18% at worst), where guessing mid-gap is 27% off. Any that it didn't find in the gap (2) count as at its edge. That passed our mark. The tests of the method as it's run here weren't blind: the calculation, and our rules for which values count, were refined after results on those cases had been seen, though nothing was fitted to them. Formation energies were checked only for 8 interstitial 3d metals in Si, and were 0.43 eV (16%) from measured ones on average, and mostly too low.", "formation_energies": "They are VASP's, all lowered by 0.19 eV, which is our DFT code's difference from it on single points at a charge of +1, each with its own elements. That is because VASP's PAW files here are lighter. At a charge of −1 the shifted energy still lies about 0.11 eV above our DFT code's."}, "values": {"host_band_gap_in_HSE06_eV": 5.79, "stable_charges": [5, 3, 1, 0, -1], "transition_levels": [{"charges": "+5/+3", "above_valence_band_eV": 0.68, "below_conduction_band_eV": 5.11}, {"charges": "+3/+1", "above_valence_band_eV": 1.61, "below_conduction_band_eV": 4.18}, {"charges": "+1/0", "above_valence_band_eV": 3.0, "below_conduction_band_eV": 2.79}, {"charges": "0/-1", "above_valence_band_eV": 3.31, "below_conduction_band_eV": 2.48}], "formation_energy_with_fermi_level_at_valence_band_top_eV": {"+5": 10.17, "+4": 11.69, "+3": 11.54, "+2": 13.41, "+1": 14.75, "0": 17.75, "-1": 21.06}, "formation_energy_with_fermi_level_in_mid_gap_eV": 17.65, "growth_for_these_energies": {"favours_the_defect": "most", "chemical_potentials_from_elements_at_0_K_eV": {"As": 0.0}, "in_equilibrium_with": ["elemental As"]}, "unpaired_electrons": {"+5": 0, "+3": 0, "+1": 0, "0": 1, "-1": 0}, "capture_of_a_carrier": {"charge_before": 0, "captures": "hole", "zero_phonon_line_eV": 3.0, "relaxation_energy_eV": 1.85, "mean_phonon_energy_meV": null, "huang_rhys_factor": null, "classical_barrier_to_nonradiative_capture_eV": null, "emission_peak_if_radiative_eV": 1.15, "emission_width_at_300_K_eV": null}}, "bader_charges": {"method": "Bader's partition of r²SCAN's density in our DFT code, on VASP's structures and spins, in units of e. They are usually much smaller than formal charges.", "by_the_cell's_charge": {"+5": {"guest": 2.47, "nearest_neighbours": [{"element": "N", "count": 4, "mean_charge": -1.96, "in_the_perfect_crystal": -2.26}]}, "+3": {"guest": 2.22, "nearest_neighbours": [{"element": "B", "count": 1, "mean_charge": 1.31, "in_the_perfect_crystal": 2.26}, {"element": "N", "count": 4, "mean_charge": -2.03, "in_the_perfect_crystal": -2.26}]}, "+1": {"guest": 1.75, "nearest_neighbours": [{"element": "B", "count": 1, "mean_charge": 1.64, "in_the_perfect_crystal": 2.26}, {"element": "N", "count": 4, "mean_charge": -2.06, "in_the_perfect_crystal": -2.26}]}, "0": {"guest": -0.85, "nearest_neighbours": [{"element": "B", "count": 4, "mean_charge": 1.93, "in_the_perfect_crystal": 2.26}]}, "−1": {"guest": -0.67, "nearest_neighbours": [{"element": "B", "count": 4, "mean_charge": 1.86, "in_the_perfect_crystal": 2.26}]}}}, "second_code": {"method": "Our DFT code repeated the stable states in r²SCAN as single points on VASP's structures and spins, with its own PAW files and its own energies of the elements. It then searched each for a lower electronic state, with the spin free and the atoms held. The structures, the band edges, any change in a larger supercell and any hydrogen-like estimate are taken from the first calculation, so those aren't checked.", "levels_above_valence_band": {"(+5/+3)": {"VASP_eV": 0.68, "dft_eV": 0.73, "difference_as_percent_of_the_gap": 0.9}, "(+3/+1)": {"VASP_eV": 1.61, "dft_eV": 1.6, "difference_as_percent_of_the_gap": -0.1}, "(+1/0)": {"VASP_eV": 3.0, "dft_eV": 2.91, "difference_as_percent_of_the_gap": -1.7}, "(0/−1)": {"VASP_eV": 3.31, "dft_eV": 3.3, "difference_as_percent_of_the_gap": -0.2}}, "formation_energy_from_the_elements_in_mid_gap": {"VASP_eV": 17.83, "dft_eV": 17.65, "difference_as_percent": -1.0}, "search_by_charge": {"+5": "It found no state more than 0.05 eV lower.", "+3": "It found no state more than 0.05 eV lower.", "+1": "It found no state more than 0.05 eV lower.", "0": "It found no state more than 0.05 eV lower.", "−1": "It found no state more than 0.05 eV lower."}}, "g0w0": {"method": "Our DFT code ran G₀W₀ from r²SCAN, without spin–orbit coupling, on the host's own cell, with a k-mesh of 6×6×6, and on the defect's closed shells, with the supercell's 128 sites and one k-point. A closed shell's quasiparticle gives the level with the atoms held, and our own code corrects that for the cell's size, taking its charge as a point. VASP's energy of the relaxation that follows is added where an electron leaves, and subtracted where one arrives. A level that takes several electrons at once is the mean of its steps. These levels weren't converged in the cell's size or checked against measurements, and a d or f level can depend strongly on the functional from which G₀W₀ starts.", "host's_gap_eV": 6.64, "levels": {"(+5/+3)": {"r²SCAN's_level_as_percent_of_HSE06's_gap": 12, "G₀W₀'s_level_above_its_valence_band_eV": 0.82, "as_percent_of_its_gap": 12, "steps": [{"from_charge": 5, "to_charge": 4, "G₀W₀'s_level_with_the_atoms_held_eV": 3.6, "r²SCAN's_relaxation_energy_eV": 1.66, "change_in_a_larger_supercell_eV": -0.14}, {"from_charge": 3, "to_charge": 4, "G₀W₀'s_level_with_the_atoms_held_eV": -1.14, "r²SCAN's_relaxation_energy_eV": 1.0, "change_in_a_larger_supercell_eV": -0.03}]}, "(+3/+1)": {"r²SCAN's_level_as_percent_of_HSE06's_gap": 28, "doubt": "Our DFT code warned of this quasiparticle, or it mixes several of r²SCAN's orbitals.", "G₀W₀'s_level_above_its_valence_band_eV": 1.91, "as_percent_of_its_gap": 29, "steps": [{"from_charge": 3, "to_charge": 2, "G₀W₀'s_level_with_the_atoms_held_eV": 5.08, "r²SCAN's_relaxation_energy_eV": 2.62, "change_in_a_larger_supercell_eV": -0.14}, {"from_charge": 1, "to_charge": 2, "G₀W₀'s_level_with_the_atoms_held_eV": 0.89, "r²SCAN's_relaxation_energy_eV": 0.77, "change_in_a_larger_supercell_eV": -0.16}]}, "(+1/0)": {"r²SCAN's_level_as_percent_of_HSE06's_gap": 52, "G₀W₀'s_level_above_its_valence_band_eV": 3.48, "as_percent_of_its_gap": 52, "steps": [{"from_charge": 1, "to_charge": 0, "G₀W₀'s_level_with_the_atoms_held_eV": 5.69, "r²SCAN's_relaxation_energy_eV": 2.11, "change_in_a_larger_supercell_eV": -0.1}]}, "(0/−1)": {"r²SCAN's_level_as_percent_of_HSE06's_gap": 57, "doubt": "Our DFT code warned of this quasiparticle, or it mixes several of r²SCAN's orbitals.", "G₀W₀'s_level_above_its_valence_band_eV": 3.56, "as_percent_of_its_gap": 54, "steps": [{"from_charge": -1, "to_charge": 0, "G₀W₀'s_level_with_the_atoms_held_eV": 3.18, "r²SCAN's_relaxation_energy_eV": 0.51, "change_in_a_larger_supercell_eV": -0.13}]}}}}, "HSE06": {"method": {"name": "HSE06 supercell at one k-point, with the atoms relaxed from where r²SCAN left them after a search in PBEsol, and from the structures that were supplied afterwards, and corrected for its size, with r²SCAN's changes of energy in a larger supercell of 280 atoms", "program": "Our DFT code, after the semilocal runs in VASP 6.6.1, with our own scripts for the search, the relaxations and the size correction", "known_error": "As it's run here, against 9 measured levels of interstitials (all in Si or Ge), this method was 0.13 eV off on average, or 12% of the gap (28% at worst), where guessing mid-gap is 26% off. Any that it didn't find in the gap (2) count as at its edge. That missed our pass mark, since it lacked over a fifth of the levels. It gave no value for 1 more. The tests of the method as it's run here weren't blind: the calculation, and our rules for which values count, were refined after results on those cases had been seen, though nothing was fitted to them."}, "values": {"host_band_gap_eV": 5.79, "stable_charges": [5, 3, 1, 0, -1], "transition_levels": [{"charges": "+5/+3", "above_valence_band_eV": 0.63, "below_conduction_band_eV": 5.16}, {"charges": "+3/+1", "above_valence_band_eV": 1.45, "below_conduction_band_eV": 4.34}, {"charges": "+1/0", "above_valence_band_eV": 2.77, "below_conduction_band_eV": 3.02}, {"charges": "0/-1", "above_valence_band_eV": 3.1, "below_conduction_band_eV": 2.69}], "capture_of_a_carrier": {"charge_before": 1, "captures": "electron", "zero_phonon_line_eV": 3.02, "relaxation_energy_eV": 2.28, "mean_phonon_energy_meV": null, "huang_rhys_factor": null, "classical_barrier_to_nonradiative_capture_eV": null, "emission_peak_if_radiative_eV": null, "emission_width_at_300_K_eV": null}}}, "DD-RSH-CAM": {"method": {"name": "DD-RSH-CAM supercell at one k-point, with the atoms relaxed from where r²SCAN left them after a search in PBEsol, and from the structures that were supplied afterwards, and corrected for its size, with r²SCAN's changes of energy in a larger supercell of 280 atoms", "program": "Our DFT code, after the semilocal runs in VASP 6.6.1, with our own scripts for the search, the relaxations and the size correction", "known_error": "As it's run here, against 9 measured levels of interstitials (all in Si or Ge), this method was 0.23 eV off on average, or 20% of the gap (54% at worst), and mostly too high, where guessing mid-gap is 26% off. Any that it didn't find in the gap (2) count as at its edge. That missed our pass mark, since it lacked over a fifth of the levels. It gave no value for 1 more. The tests of the method as it's run here weren't blind: the calculation, and our rules for which values count, were refined after results on those cases had been seen, though nothing was fitted to them."}, "values": {"host_band_gap_eV": 6.54, "stable_charges": [5, 3, 1, 0, -1], "transition_levels": [{"charges": "+5/+3", "above_valence_band_eV": 1.15, "below_conduction_band_eV": 5.39}, {"charges": "+3/+1", "above_valence_band_eV": 1.94, "below_conduction_band_eV": 4.6}, {"charges": "+1/0", "above_valence_band_eV": 3.31, "below_conduction_band_eV": 3.23}, {"charges": "0/-1", "above_valence_band_eV": 3.59, "below_conduction_band_eV": 2.95}], "capture_of_a_carrier": {"charge_before": 0, "captures": "hole", "zero_phonon_line_eV": 3.31, "relaxation_energy_eV": 2.45, "mean_phonon_energy_meV": null, "huang_rhys_factor": null, "classical_barrier_to_nonradiative_capture_eV": null, "emission_peak_if_radiative_eV": null, "emission_width_at_300_K_eV": null}}}}, "agreement": "The functionals r²SCAN, HSE06 and DD-RSH-CAM agree that this defect can turn positive (a donor level) or negative (an acceptor level), and that it is stable at a charge of +5, +3, +1, 0 and −1. A level counts here however deep it is, and needn't dope the crystal. Of the levels that can be compared, (+5/+3) differs most: r²SCAN, HSE06 and DD-RSH-CAM put it 12%, 11% and 18% of the way up their gaps, and differ by 7% of the gap. These results aren't independent: they share the structures that were supplied, the hybrids otherwise start from r²SCAN's structures and spins, or from each other's, and try no other charge, and r²SCAN takes HSE06's band edges.", "formation_energy_from_the_elements_in_mid_gap": {"about": "The guest comes from its element at 0 K, and any atom that it replaces returns to its own, so no compound limits their chemical potentials. The Fermi level is in the middle of HSE06's gap, and each method has its own lowest charge there. The elements have r²SCAN's structures and magnetic orders in each method, but for weak moments and moves worth under 0.05 eV, and any change that r²SCAN found in a larger supercell is added in each. Unless it's noted otherwise, the r²SCAN and rev-vdW-DF2 values are VASP's, shifted by our DFT code's difference from it on single points in r²SCAN. The HSE06 value comes from the same code and supercells as its levels, with no dispersion forces. The rev-vdW-DF2 value comes from single points in VASP on r²SCAN's structures and spins, at each charge within 0.5 eV of the lowest in r²SCAN. HSE06's and rev-vdW-DF2's formation energies haven't been checked against measurements. The charge in mid-gap is +1 in r²SCAN, 0 in HSE06, 0 in rev-vdW-DF2.", "r²SCAN": {"program": "VASP, shifted towards our DFT code", "charge": 1, "energy_eV": 17.65}, "HSE06": {"program": "our DFT code", "charge": 0, "energy_eV": 17.21, "by_charge_with_fermi_level_at_valence_band_top_eV": {"+5": 10.26, "+3": 11.53, "+1": 14.43, "0": 17.21, "−1": 20.31}}, "rev-vdW-DF2": {"program": "VASP, shifted towards our DFT code", "charge": 0, "energy_eV": 17.37}, "agreement": {"on_the_sign": "they agree", "spread_eV": 0.44, "spread_as_percent_of_the_mean_size": 3}}, "explaining_quantities": {"about": "These are for the first supercell, and the charges that came out stable, except those whose energy is only an estimate. Each functional relaxes from the last one's structure, and stops once it's predicted to gain under 8 meV more (16 in r²SCAN, after its first step), so distances may be a few hundredths of an Å off its own minimum, or still the last one's. One k-point can split bonds that should be equal, by as much as 6% for a soft centre in a narrow gap, and so a splitting of that size doesn't show a real distortion. A guest's move off its site may be false too. Orbitals are Kohn–Sham ones at the supercell's one k-point, which misses the band edges, and count from that functional's own valence-band top with no correction for the cell's charge, so they aren't transition levels. The nearest atoms needn't all be bonded.", "host_band_edges_on_r²SCAN's_structure_with_the_mean_potentials_aligned": {"r²SCAN": {"valence_band_top_eV": 0.0, "conduction_band_bottom_eV": 4.98}, "HSE06": {"valence_band_top_eV": -0.7, "conduction_band_bottom_eV": 5.09}}, "host_static_permittivity_in_r²SCAN_principal_values": [6.9, 6.9, 6.9], "r²SCAN": {"moments_and_shares": "within VASP's atomic spheres", "by_charge": {"+5": {"no_atom_moved_in_this_functional": true, "nearest_atoms_Å": {"N": [1.72, 1.74, 1.74, 1.74]}, "largest_move_of_a_host_atom_Å": 3.17, "the_cell's_moment_μB": 0, "highest_filled_orbital": {"eV": -0.39, "percent_on_the_guest": 0}, "lowest_empty_orbital": {"eV": 4.62, "percent_on_the_guest": 24}}, "+3": {"nearest_atoms_Å": {"N": [1.77, 1.77, 1.77, 1.86], "B": [1.99]}, "largest_move_of_a_host_atom_Å": 2.25, "the_cell's_moment_μB": 0, "highest_filled_orbital": {"eV": 0.33, "percent_on_the_guest": 14}, "lowest_empty_orbital": {"eV": 4.89, "percent_on_the_guest": 27}}, "+1": {"nearest_atoms_Å": {"N": [1.78, 1.79, 1.85, 1.93], "B": [1.94]}, "largest_move_of_a_host_atom_Å": 2.32, "the_cell's_moment_μB": 0, "highest_filled_orbital": {"eV": 1.35, "percent_on_the_guest": 8}, "lowest_empty_orbital": {"eV": 4.6, "percent_on_the_guest": 1}}, "0": {"nearest_atoms_Å": {"B": [1.83, 1.83, 1.85, 1.85]}, "largest_move_of_a_host_atom_Å": 2.51, "the_cell's_moment_μB": 1, "moment_on_the_guest_μB": 0.02, "highest_filled_orbital": {"eV": 1.74, "percent_on_the_guest": 7}, "lowest_empty_orbital": {"eV": 2.41, "percent_on_the_guest": 4}}, "-1": {"nearest_atoms_Å": {"B": [1.83, 1.83, 1.84, 1.86]}, "largest_move_of_a_host_atom_Å": 2.52, "the_cell's_moment_μB": 0, "highest_filled_orbital": {"eV": 2.62, "percent_on_the_guest": 1}, "lowest_empty_orbital": {"eV": 5.83, "percent_on_the_guest": 1}}}}, "HSE06": {"moments_and_shares": "Hirshfeld's and Voronoi's, in our DFT code", "by_charge": {"+5": {"nearest_atoms_Å": {"N": [1.71, 1.73, 1.74, 1.74]}, "largest_move_of_a_host_atom_Å": 3.17, "the_cell's_moment_μB": 0, "highest_filled_orbital": {"eV": -0.41, "percent_on_the_guest": 0}, "lowest_empty_orbital": {"eV": 5.49, "percent_on_the_guest": 12}}, "+3": {"nearest_atoms_Å": {"N": [1.76, 1.76, 1.76, 1.86], "B": [1.99]}, "largest_move_of_a_host_atom_Å": 2.25, "the_cell's_moment_μB": 0, "highest_filled_orbital": {"eV": 0.38, "percent_on_the_guest": 10}, "lowest_empty_orbital": {"eV": 5.83, "percent_on_the_guest": 7}}, "+1": {"nearest_atoms_Å": {"N": [1.77, 1.78, 1.84, 1.93], "B": [1.95]}, "largest_move_of_a_host_atom_Å": 2.32, "the_cell's_moment_μB": 0, "highest_filled_orbital": {"eV": 1.39, "percent_on_the_guest": 8}, "lowest_empty_orbital": {"eV": 5.43, "percent_on_the_guest": 1}}, "0": {"nearest_atoms_Å": {"B": [1.83, 1.83, 1.85, 1.85]}, "largest_move_of_a_host_atom_Å": 2.52, "the_cell's_moment_μB": 1, "moment_on_the_guest_μB": 0.02, "highest_filled_orbital": {"eV": 1.67, "percent_on_the_guest": 6}, "lowest_empty_orbital": {"eV": 3.44, "percent_on_the_guest": 2}}, "-1": {"nearest_atoms_Å": {"B": [1.83, 1.83, 1.85, 1.85]}, "largest_move_of_a_host_atom_Å": 2.52, "the_cell's_moment_μB": 0, "highest_filled_orbital": {"eV": 2.53, "percent_on_the_guest": 2}, "lowest_empty_orbital": {"eV": 6.65, "percent_on_the_guest": 1}}}}, "DD-RSH-CAM": {"moments_and_shares": "Hirshfeld's and Voronoi's, in our DFT code", "by_charge": {"+5": {"nearest_atoms_Å": {"N": [1.71, 1.73, 1.74, 1.74]}, "largest_move_of_a_host_atom_Å": 3.17, "the_cell's_moment_μB": 0, "highest_filled_orbital": {"eV": -0.43, "percent_on_the_guest": 0}, "lowest_empty_orbital": {"eV": 6.32, "percent_on_the_guest": 11}}, "+3": {"nearest_atoms_Å": {"N": [1.77, 1.77, 1.77, 1.86], "B": [1.99]}, "largest_move_of_a_host_atom_Å": 2.25, "the_cell's_moment_μB": 0, "highest_filled_orbital": {"eV": 0.47, "percent_on_the_guest": 10}, "lowest_empty_orbital": {"eV": 6.65, "percent_on_the_guest": 6}}, "+1": {"nearest_atoms_Å": {"N": [1.77, 1.77, 1.84, 1.93], "B": [1.95]}, "largest_move_of_a_host_atom_Å": 2.32, "the_cell's_moment_μB": 0, "highest_filled_orbital": {"eV": 1.47, "percent_on_the_guest": 9}, "lowest_empty_orbital": {"eV": 6.28, "percent_on_the_guest": 1}}, "0": {"nearest_atoms_Å": {"B": [1.83, 1.83, 1.84, 1.85]}, "largest_move_of_a_host_atom_Å": 2.53, "the_cell's_moment_μB": 1, "moment_on_the_guest_μB": 0.01, "highest_filled_orbital": {"eV": 1.79, "percent_on_the_guest": 8}, "lowest_empty_orbital": {"eV": 4.52, "percent_on_the_guest": 0}}, "-1": {"nearest_atoms_Å": {"B": [1.83, 1.84, 1.85, 1.86]}, "largest_move_of_a_host_atom_Å": 2.51, "the_cell's_moment_μB": 0, "highest_filled_orbital": {"eV": 2.49, "percent_on_the_guest": 6}, "lowest_empty_orbital": {"eV": 7.43, "percent_on_the_guest": 1}}}}}, "structure": {"host": {"relaxed_in": "r²SCAN", "relaxed_by": "our DFT code", "cell": {"a": 3.61}, "sites": [["B", "4a", 0, 0, 0], ["N", "4c", 0.25, 0.25, 0.25]], "starting_structure": "a measured one from the Crystallography Open Database"}, "defect_in_r²SCAN": {"supercell_vectors_Å": [[-7.219, 0.0, 7.219], [0.0, 7.219, 7.219], [-7.219, 7.219, 0.0]], "the_16_nearest_atoms_from_the_guest_by_charge_Å": {"+5": [["N", 0.99, 0.99, 1.0], ["N", -1.01, -1.01, 1.0], ["N", 1.0, -1.01, -1.01], ["N", -1.01, 1.0, -1.01], ["B", 1.85, 1.85, -0.03], ["B", 1.85, -0.03, 1.85], ["B", -0.04, 1.85, 1.85], ["B", 0.01, 1.87, -1.88], ["B", 1.87, 0.01, -1.88], ["B", -1.88, 0.12, -1.87], ["B", 0.12, -1.88, -1.87], ["B", -1.87, -1.87, 0.12], ["B", 1.87, -1.88, 0.01], ["B", -1.88, 1.87, 0.01], ["B", 0.01, -1.88, 1.87], ["B", -1.88, 0.01, 1.87]], "+3": [["N", -0.87, -0.87, 1.28], ["N", -0.87, 1.28, -0.87], ["N", 1.28, -0.87, -0.87], ["N", 1.07, 1.07, 1.07], ["B", -1.15, -1.15, -1.15], ["B", -1.73, -1.73, 0.38], ["B", -1.74, 0.38, -1.73], ["B", 0.37, -1.73, -1.73], ["B", 0.16, 2.05, -1.71], ["B", 2.05, 0.16, -1.71], ["B", -1.71, 2.05, 0.17], ["B", 2.05, -1.71, 0.17], ["B", 0.17, -1.71, 2.05], ["B", -1.71, 0.17, 2.06], ["B", 1.97, 1.97, 0.13], ["B", 0.13, 1.96, 1.97]], "+1": [["N", -0.75, -0.94, 1.31], ["N", 1.32, -0.94, -0.76], ["N", -0.7, 1.55, -0.73], ["N", 1.16, 1.03, 1.15], ["B", -1.33, -0.56, -1.31], ["B", -1.59, 0.84, -1.6], ["B", 0.33, -1.85, -1.62], ["B", -1.61, -1.86, 0.33], ["B", -1.58, 0.09, 2.11], ["B", 2.11, 0.09, -1.59], ["B", -1.6, 2.1, 0.3], ["B", 0.31, 2.11, -1.61], ["B", 0.27, -1.75, 2.11], ["B", 2.11, -1.74, 0.26], ["N", -0.56, -1.01, -2.52], ["N", -2.52, -1.02, -0.56]], "0": [["B", -1.12, 0.98, 1.07], ["B", 1.0, -1.11, 1.06], ["B", 0.89, 0.96, -1.3], ["B", -1.09, -1.1, -1.02], ["N", 1.67, 1.62, 0.62], ["N", -1.92, 1.77, 0.01], ["N", 1.79, -1.92, 0.01], ["N", 1.78, 1.82, -0.64], ["N", 1.78, -0.11, -1.94], ["N", -0.16, 1.77, 1.97], ["N", -0.06, -1.92, 1.84], ["N", -1.91, -0.08, -1.85], ["N", -0.07, -1.92, -1.84], ["N", -0.14, 1.78, -1.97], ["N", -1.92, -0.08, 1.85], ["N", 1.8, -0.15, 1.96]], "-1": [["B", 0.97, -1.12, 1.07], ["B", -1.12, 0.97, 1.07], ["B", 0.92, 0.92, -1.3], ["B", -1.11, -1.11, -0.99], ["N", 1.62, 1.62, 0.66], ["N", 1.77, 1.78, -0.64], ["N", 1.76, -1.94, 0.02], ["N", -1.94, 1.76, 0.02], ["N", 1.76, -0.15, -1.96], ["N", -0.15, 1.76, -1.96], ["N", -0.09, -1.93, -1.83], ["N", -1.93, -0.09, -1.83], ["N", 1.77, -0.18, 1.99], ["N", -0.18, 1.77, 1.99], ["N", -0.09, -1.93, 1.85], ["N", -1.93, -0.09, 1.85]]}}}, "notes": {"on all the methods": ["Charges from +5 to −3 were calculated, in a supercell of 128 atoms whose images lie 10.2 Å apart. There, at one mean-value k-point, away from Γ, VASP relaxed 157 defect structures with PBEsol, and then, with r²SCAN, the best at each charge that the defect held. A relaxation stops, often at its first step in the second functional, once it is predicted to gain under 4 meV more in the first or 8 meV in the second (16 after its first step), and that gain is counted. One that runs out of steps may have up to 50 meV left. The size correction (after Kumagai and Oba) uses a static permittivity of 6.9. Of the structures in PBEsol, 84 began from random places, at charges of +5, +4, +3, +2, +1, 0 and −1. Where PBEsol left other forms near the best there, the lowest few were relaxed in r²SCAN too. Last, eleven in PBEsol began from the best structure of a nearby charge. That stage, with its finds carried to nearby charges, lowered the first supercell's own state by 1.88 eV at +4, 2.15 eV at +3, 3.07 eV at +2, 3.77 eV at +1, 4.10 eV at 0, 4.84 eV at −1 and 3.02 eV at −3. After all that, one more structure was supplied, since other runs of ours suggested a lower state or a further stable charge. At +5 there was one that we had reached by relaxations, at this charge or others, from a structure that a separate search of ours by DFT had found for the same defect in another supercell. That one was relaxed in r²SCAN in the first supercell and, if it was sound there, in the larger one, which decides. That lowered r²SCAN's own state by 2.36 eV at +5. Each form that we had reached so was also tried in PBEsol at any nearby charge where it seemed promising, and only the best were supplied.", "But for what was supplied, only its likeliest places and some random ones were calculated, so a lower one may have been missed.", "A guest that takes a host atom's site, and leaves that atom between the others, can count as this defect too, but the search often misses such forms. The values aren't compared with those of the two as separate defects, which may cost less.", "At a charge of +5, +3 and +1 it has in effect taken one B's site in the first supercell, so the atom without a site is the host's.", "At a charge of 0 and −1 it has in effect taken one N's site in the first supercell, so the atom without a site is the host's.", "At a charge of +1, 0 and −1 the larger supercell changed the energy by far more than is usual, so the two cells may have relaxed to different structures, and the energies and levels there are less sure.", "Only the nearest neighbours are listed, so longer bonds may be left out.", "Every value leaves out spin–orbit coupling, which in r²SCAN hardly changes the host's gap.", "The host was relaxed with its symmetry kept. On a coarser k-mesh that both codes took, VASP's gap with the supercell's PAW files differs from our DFT code's in HSE06 by −0.008 eV (−0.1%), and in DD-RSH-CAM by −0.005 eV (−0.1%).", "DD-RSH-CAM's share of exact exchange comes from the electronic permittivity in r²SCAN, and wasn't made self-consistent. Fitted to the screening in the random-phase approximation on r²SCAN's bands, its inverse range is 1.65 Å⁻¹.", "The search can still miss a lower structure. In 91 settled defects of a random sample, twelve further random starting structures at each charge that they held lowered the least energy at some Fermi level by over 0.1 eV in 11, in r²SCAN's first supercell. The median of those falls was 0.4 eV (17% of the gap), and the largest 1.9 eV. Counting unstable charges too, 27 of 424 states fell by over 0.1 eV. This record's values include no such further random structures.", "To scale any error here, 0.1 eV is 1.7% of this crystal's gap in HSE06. The tests and other runs of ours that the methods' notes cite mostly used earlier builds of the programs."], "on r²SCAN": ["Aligned by the mean electrostatic potential, HSE06's valence-band top lies 0.70 eV below r²SCAN's, and its conduction-band bottom 0.11 eV above r²SCAN's, whose gap is 4.98 eV with the supercell's settings. Unless it is said below, a deep level stays put while those edges move, so its depth changes by that edge's shift.", "With r²SCAN, VASP also relaxed the states that are stable or nearly so in a larger supercell, of 280 atoms whose images lie 13.0 Å apart, and corrected them likewise. That changed their energies by −0.05 eV at +5, −0.19 eV at +4, −0.22 eV at +3, −0.36 eV at +2, −0.52 eV at +1, −0.62 eV at 0 and −0.75 eV at −1. The results include those changes, while the structures and the relaxation that follows a capture are the first cell's. Any other charge takes the change of the nearest one that was repeated. Counting from the valence-band top, the first cell alone gave (+5/+3) at 0.77 eV; (+3/+1) at 1.76 eV; (+1/0) at 3.10 eV; (0/−1) at 3.44 eV. A still larger cell might move (+3/+1), (0/−1) and the formation energy by up to as much again, either way.", "The level (+5/+3) takes more than one electron at once (negative U), and there the charge +4 lies 0.83 eV higher. The level (+3/+1) takes more than one electron at once (negative U), and there the charge +2 lies 0.27 eV higher.", "At a charge of −1, it has 4 B at 1.83 to 1.86 Å, and one N atom has moved 2.5 Å away from it, and two N have formed a bond of 1.31 Å. At a charge of 0, with one unpaired electron and 65% of the atoms' spin on two N, it has 4 B at 1.83 to 1.85 Å, and one N atom has moved 2.5 Å away from it, and two N have formed a bond of 1.28 Å. At a charge of +1, it has 4 N at 1.78 to 1.93 Å and 1 B at 1.94 Å, and one B atom has moved 2.3 Å away from it. At a charge of +3, it has 4 N at 1.77 to 1.86 Å and 1 B at 1.99 Å, and one B atom has moved 2.2 Å away from it. At a charge of +5, it has 4 N at 1.72 to 1.74 Å, and one B atom has moved 3.2 Å away from it.", "At a charge of 0 the defect can capture a hole from the valence-band top, which frees 3.00 eV. The atoms then rearrange, by 17.1 amu^½ Å in mass-weighted distance, and give 1.85 eV to phonons, so the emission peaks at 1.15 eV. Of that relaxation, 0.12 eV is the correction for the cell's size, mostly for the ions' polarisation beyond it. The motion and its forces are only those within the cell. An atom moves by 1.5 Å or more, even to the nearest copy of the final structure. Any error in HSE06's gap passes into these energies. So this capture's relaxation probably includes a step from one well to another, which one pair of parabolas doesn't describe, and no phonon energy, Huang–Rhys factor, barrier or width is given. In our tests of an earlier version of this method in GaN, emission peaks were 0.15 to 0.9 eV too low, or 4 to 26% of its gap.", "At a charge of +5 the correction for the cell's size is 8.1 eV. It takes the charge as a point, and hasn't been tested here at so high a charge, so what rests on that state is less sure than usual.", "With the Fermi level at the valence-band top, the formation energy is 32.59 eV at a charge of −2 and 38.75 eV at −3. By these runs those charges are never stable, and in a larger cell the defect may not keep them.", "The size correction reaches 8.1 eV in the first supercell, so the energy at a charge of +5, +4, +3 and +2 is less sure. The level (+5/+3) lies inside r²SCAN's own valence band, and would leave the gap if it moved with that edge to HSE06's. HSE06 often makes so wide a gap too narrow, by a few tenths of an eV or, in the widest, by over 2 eV, so levels may lie further from one edge or both than is given, and one just inside the true gap may be missed. The edges' error also passes into the formation energies of charged states, and of those with a shallow or localised carrier.", "The chemical potentials rest on energies at 0 K in r²SCAN, by our DFT code, of the elements, the host and any competing phases, each relaxed within its symmetry and searched for lower magnetic states in small cells. Those phases were picked from lists of known and predicted crystals by earlier calculations and learned potentials' estimates, so one may have been missed. Unmeasured cells that seem to be only the host with a little of the guest weren't counted."], "on HSE06": ["Our DFT code then relaxed the perfect cell and ten of the defect's structures in HSE06, on the same lattice. The perfect cell's atoms hardly moved. The valence-band top is the perfect cell's highest level, moved by HSE06's step from its k-point to the true top, and the gap of 5.8 eV is HSE06's by our DFT code.", "At each structure's end our DFT code searched for a lower electronic state, with the net spin free. The atoms were held in that search, so it can miss a state that is lower only once they have moved. For the states that count it found none more than 0.03 eV lower.", "Last, this hybrid relaxed the defect straight from each supplied structure. At +5 that gave the state that counts, whose gain on relaxing is from there.", "With r²SCAN, VASP also relaxed the states that are stable or nearly so in a larger supercell, of 280 atoms whose images lie 13.0 Å apart, and corrected them likewise. That changed their energies by −0.05 eV at +5, −0.19 eV at +4, −0.22 eV at +3, −0.36 eV at +2, −0.52 eV at +1, −0.62 eV at 0 and −0.75 eV at −1. HSE06 wasn't run in that cell, and its energies at those charges are given the same changes. A still larger cell might move a level by up to as much again, either way. Any other charge takes the change of the nearest one that was repeated.", "As the Fermi level rises through the gap, the defect's charge goes from +5 to +3, then +1, then 0, then −1. (+5/+3) lies 0.63 eV above the valence-band top and 5.16 eV below the conduction-band bottom. It takes more than one electron at once (negative U), and there the charge +4 lies 0.97 eV higher. (+3/+1) lies 1.45 eV above the valence-band top and 4.34 eV below the conduction-band bottom. It takes more than one electron at once (negative U), and there the charge +2 lies 0.35 eV higher. (+1/0) lies 2.77 eV above the valence-band top and 3.02 eV below the conduction-band bottom. (0/−1) lies 3.10 eV above the valence-band top and 2.69 eV below the conduction-band bottom.", "Counting from the valence-band top, the study from r²SCAN's energies, in the same gap, has (+5/+3) at 0.68 eV; (+3/+1) at 1.61 eV; (+1/0) at 3.00 eV; (0/−1) at 3.31 eV.", "At a charge of −1, it has 4 B at 1.84 Å, and one N atom has moved 2.5 Å away from it, and two N have formed a bond of 1.31 Å. At a charge of 0, with one unpaired electron and 63% of the atoms' spin on two N, it has 4 B at 1.83 to 1.85 Å, and one N atom has moved 2.5 Å away from it, and two N have formed a bond of 1.27 Å. At a charge of +1, it has 4 N at 1.77 to 1.93 Å and 1 B at 1.95 Å, and one B atom has moved 2.3 Å away from it. At a charge of +3, it has 4 N at 1.76 to 1.86 Å and 1 B at 1.99 Å, and one B atom has moved 2.3 Å away from it. At a charge of +5, it has 4 N at 1.71 to 1.74 Å, and one B atom has moved 3.2 Å away from it.", "The defect's own relaxation in HSE06 gained 0.01 eV at +5, 0.01 eV at +4, 0.01 eV at +3, 0.01 eV at +2, 0.01 eV at +1, 0.02 eV at 0, 0.00 eV at −1, 0.01 eV at −2 and 0.01 eV at −3.", "At a charge of +1 the defect can capture an electron from the conduction-band bottom, which frees 3.02 eV. The atoms then rearrange, by 17.2 amu^½ Å in mass-weighted distance, and give 2.28 eV to phonons, so the emission peaks at 0.74 eV. Of that relaxation, 0.15 eV is the correction for the cell's size, mostly for the ions' polarisation beyond it. The motion and its forces are only those within the cell. An atom moves by 1.5 Å or more, even to the nearest copy of the final structure. Any error in HSE06's gap passes into these energies. So this capture's relaxation probably includes a step from one well to another, which one pair of parabolas doesn't describe, and no phonon energy, Huang–Rhys factor, barrier or width is given. By these energies so much of what the capture frees goes to phonons that it would hardly give light, so its peak is only for information. This hybrid's light, as it's calculated here, wasn't checked against measurement.", "At a charge of +5 the correction for the cell's size is 6.6 eV. It takes the charge as a point, and hasn't been tested here at so high a charge, so what rests on that state is less sure than usual.", "HSE06 often makes so wide a gap too narrow, by a few tenths of an eV or, in the widest, by over 2 eV, so levels may lie further from one edge or both than is given, and one just inside the true gap may be missed.", "The search can miss holes that are trapped on separate anions, and the hybrid was given a further start for them only where its notes say so, on one choice of atoms. So a state with several holes may lie lower than any here, by some tenths of an eV or more, which would move or add levels on the valence band's side."], "on DD-RSH-CAM": ["Our DFT code then relaxed the perfect cell and ten of the defect's structures in DD-RSH-CAM, on the same lattice. The perfect cell's atoms hardly moved. The valence-band top is the perfect cell's highest level, moved by DD-RSH-CAM's step from its k-point to the true top, and the gap of 6.5 eV is DD-RSH-CAM's by our DFT code. DD-RSH-CAM's share of exact exchange falls from 100% at short range to 22% at long range, which is the inverse of the crystal's electronic permittivity, and is half way between at 0.3 Å.", "At each structure's end our DFT code searched for a lower electronic state, with the net spin free. The atoms were held in that search, so it can miss a state that is lower only once they have moved. For the states that count it found none more than 0.03 eV lower.", "Last, this hybrid relaxed the defect straight from each supplied structure. At +5 that gave the state that counts, whose gain on relaxing is from there.", "With r²SCAN, VASP also relaxed the states that are stable or nearly so in a larger supercell, of 280 atoms whose images lie 13.0 Å apart, and corrected them likewise. That changed their energies by −0.05 eV at +5, −0.19 eV at +4, −0.22 eV at +3, −0.36 eV at +2, −0.52 eV at +1, −0.62 eV at 0 and −0.75 eV at −1. DD-RSH-CAM wasn't run in that cell, and its energies at those charges are given the same changes. A still larger cell might move a level by up to as much again, either way. Any other charge takes the change of the nearest one that was repeated.", "As the Fermi level rises through the gap, the defect's charge goes from +5 to +3, then +1, then 0, then −1. (+5/+3) lies 1.15 eV above the valence-band top and 5.39 eV below the conduction-band bottom. It takes more than one electron at once (negative U), and there the charge +4 lies 0.98 eV higher. (+3/+1) lies 1.94 eV above the valence-band top and 4.60 eV below the conduction-band bottom. It takes more than one electron at once (negative U), and there the charge +2 lies 0.35 eV higher. (+1/0) lies 3.31 eV above the valence-band top and 3.23 eV below the conduction-band bottom. (0/−1) lies 3.59 eV above the valence-band top and 2.95 eV below the conduction-band bottom.", "Counting from the valence-band top, the study from r²SCAN's energies, in HSE06's gap of 5.8 eV, has (+5/+3) at 0.68 eV; (+3/+1) at 1.61 eV; (+1/0) at 3.00 eV; (0/−1) at 3.31 eV. That puts (+5/+3) 5.11 eV, (+3/+1) 4.18 eV, (+1/0) 2.79 eV and (0/−1) 2.48 eV below HSE06's conduction-band bottom.", "At a charge of −1, it has 4 B at 1.85 Å, and one N atom has moved 2.5 Å away from it, and two N have formed a bond of 1.30 Å. At a charge of 0, with one unpaired electron and 53% of the atoms' spin on one N, it has 4 B at 1.84 Å, and one N atom has moved 2.5 Å away from it, and two N have formed a bond of 1.26 Å. At a charge of +1, it has 4 N at 1.77 to 1.93 Å and 1 B at 1.95 Å, and one B atom has moved 2.3 Å away from it. At a charge of +3, it has 4 N at 1.77 to 1.86 Å and 1 B at 1.99 Å, and one B atom has moved 2.3 Å away from it. At a charge of +5, it has 4 N at 1.71 to 1.74 Å, and one B atom has moved 3.2 Å away from it.", "The defect's own relaxation in DD-RSH-CAM gained 0.01 eV at +5, 0.01 eV at +4, 0.01 eV at +3, 0.01 eV at +2, 0.01 eV at +1, 0.06 eV at 0, 0.01 eV at −1, 0.02 eV at −2 and 0.02 eV at −3.", "At a charge of 0 the defect can capture a hole from the valence-band top, which frees 3.31 eV. The atoms then rearrange, by 17.1 amu^½ Å in mass-weighted distance, and give 2.45 eV to phonons, so the emission peaks at 0.86 eV. Of that relaxation, 0.13 eV is the correction for the cell's size, mostly for the ions' polarisation beyond it. The motion and its forces are only those within the cell. An atom moves by 1.5 Å or more, even to the nearest copy of the final structure. Any error in DD-RSH-CAM's gap passes into these energies. So this capture's relaxation probably includes a step from one well to another, which one pair of parabolas doesn't describe, and no phonon energy, Huang–Rhys factor, barrier or width is given. By these energies so much of what the capture frees goes to phonons that it would hardly give light, so its peak is only for information. This hybrid's light, as it's calculated here, wasn't checked against measurement.", "At a charge of +5 the correction for the cell's size is 6.6 eV. It takes the charge as a point, and hasn't been tested here at so high a charge, so what rests on that state is less sure than usual.", "The search can miss holes that are trapped on separate anions, and the hybrid was given a further start for them only where its notes say so, on one choice of atoms. So a state with several holes may lie lower than any here, by some tenths of an eV or more, which would move or add levels on the valence band's side."]}, "run_times": ["HSE06 single point, with a search for lower states, in our DFT code, 2 runs (128 to 129 atoms): 215 to 789 s each on 8 vCPUs (AMD EPYC, Intel Xeon).", "HSE06 relaxation, with a search for lower states, in our DFT code, 11 runs (128 to 129 atoms): 81 to 1,441 s each on 8 vCPUs (AMD EPYC, Intel Xeon).", "HSE06 band edges of the host in our DFT code (2 atoms): 5 s on 16 vCPUs (AMD EPYC).", "DD-RSH-CAM single point, with a search for lower states, in our DFT code, 2 runs (128 to 129 atoms): 271 to 405 s each on 8 vCPUs (AMD EPYC, Intel Xeon).", "DD-RSH-CAM relaxation, with a search for lower states, in our DFT code, 11 runs (128 to 129 atoms): 178 to 2,950 s each on 8 vCPUs (AMD EPYC, Intel Xeon).", "DD-RSH-CAM band edges of the host in our DFT code (2 atoms): 8 s on 16 vCPUs (AMD EPYC).", "HSE06 relaxation, with a search for lower states, in our DFT code (129 atoms): 15 s on one H100.", "DD-RSH-CAM relaxation, with a search for lower states, in our DFT code (129 atoms): 21 s on one H100.", "HSE06 single point of a reference in our DFT code (2 atoms): 65 s on 8 vCPUs (AMD EPYC).", "r²SCAN single point, with a search for lower states, in our DFT code, 6 runs (128 to 129 atoms): 35 to 158 s each on 8 vCPUs (AMD EPYC, Intel Xeon).", "r²SCAN single point of a reference in our DFT code (2 atoms): 7 s on 8 vCPUs (AMD EPYC).", "G₀W₀ of the host in our DFT code (2 atoms): 7 s on 16 vCPUs (AMD EPYC).", "G₀W₀ of a doped supercell in our DFT code, 4 runs (129 atoms): 49 to 117 s each on 16 vCPUs (AMD EPYC 9755, Intel Xeon)."]}